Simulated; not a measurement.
{"formula": "BaU4O10", "space_group": "I4/mmm", "property": "electric field gradients and quadrupole couplings", "method": {"name": "r²SCAN+U (U = 1 eV on uranium)", "program": "dft", "known_error": "In our tests on 74 crystals, none a known magnet or with a U, 83 quadrupole couplings lay typically 10% from the measured ones, but small ones can be far off, and in four salts with nearly degenerate d orbitals Fe's Mössbauer splittings were mostly 1.6 to 3 times too large."}, "notes": ["The gradients are for atoms at rest. Vzz is the tensor's principal value of largest size. A coupling is the size of eQVzz/h, for the isotope's tabulated quadrupole moment Q (Stone, IAEA, INDC(NDS)-0833, 2021). A site's number counts its element's sites in the structure's order.", "Spin–orbit coupling is left out, which can move the gradients at and beside U. In our tests it moved some heavy elements' by next to nothing, and Bi's in Bi₂Se₃ by over half.", "The remaining notes are on the crystal's structure and ground state.", "The ground state's moments on uranium are the spins alone, without the orbital moments that spin–orbit coupling brings. The real moments on uranium, and their order, may be quite different, or they may vanish.", "r²SCAN+U can choose the wrong magnetic order, or give one to a crystal that really has none."], "caution": "Some of these results are doubtful; see the notes after them.", "structure": {"cell": {"a": 3.839, "c": 28.591}, "sites": [["Ba", "2a", 0, 0, 0], ["U", "4e", 0, 0, 0.2015], ["U", "4e", 0, 0, 0.3966], ["O", "4d", 0, 0.5, 0.25], ["O", "8g", 0, 0.5, 0.0652], ["O", "8g", 0, 0.5, 0.1555]], "relaxed_in": "r²SCAN+U (U = 1 eV on uranium)", "starting_structure": "a calculated one from the Alexandria database"}, "values": {"sites": {"Ba": {"Vzz_1e21_V_per_m2": -24.2, "asymmetry": 0.01, "isotope": "137Ba", "quadrupole_coupling_size_MHz": 138, "highest_NQR_line_MHz": 68.9}, "U1": {"Vzz_1e21_V_per_m2": null}, "U2": {"Vzz_1e21_V_per_m2": null}, "O1": {"Vzz_1e21_V_per_m2": 0.52, "asymmetry": 0.02, "Vzz_axis": "at right angles to c", "isotope": "17O", "quadrupole_coupling_size_MHz": 0.324, "highest_NQR_line_MHz": 0.097}, "O2": {"Vzz_1e21_V_per_m2": -3.22, "asymmetry": 0.3, "Vzz_axis": "at right angles to c", "isotope": "17O", "quadrupole_coupling_size_MHz": 2.0, "highest_NQR_line_MHz": 0.588}, "O3": {"Vzz_1e21_V_per_m2": -1.14, "asymmetry": 0.04, "Vzz_axis": "at right angles to c", "isotope": "17O", "quadrupole_coupling_size_MHz": 0.704, "highest_NQR_line_MHz": 0.211}}}, "ground_state": {"method": "r²SCAN+U", "program": "dft", "energy_above_hull_meV_per_atom": 91, "magnetic_order": "ferromagnetic", "kind_of_order_is_decided_in_this_method": false}, "notes_on_the_results": {"notes": ["In 10²¹ V/m², Vzz comes out as −15.6 (asymmetry 0.24) at U1 and +22.5 (asymmetry 0.20) at U2. That isn't given as a value, since the f shell may be partly filled, and this calculation can't be relied on for which of its orbitals are filled.", "By Löwdin's projections, O1's p orbital along the axis of Vzz holds 1.60 electrons, and the two across it 1.62 each on average; O2's p orbital along the axis of Vzz holds 1.66 electrons, and the two across it 1.57 each on average; O3's p orbital along the axis of Vzz holds 1.62 electrons, and the two across it 1.60 each on average. These counts move charge from anions to cations, so they compare only between sites with like neighbours, and to about 0.03 electron. In our tests an imbalance of under 0.2 electron followed the gradient poorly.", "At Ba, a coarser mesh of k-points may change the gradient by up to a quarter, or by 0.04 × 10²¹ V/m² where it is small.", "The gradients are those of the magnetic state, whose order, uneven filling of the orbitals or slight distortion can give a site a gradient or an asymmetry that the structure's symmetry forbids. Where it makes a site's atoms differ, the largest is given. Vzz runs from +0.46 to +0.52 at O1, from −3.22 to −3.12 at O2 and from −1.14 to −0.92 at O3. An NQR line leaves out the hyperfine field of that order, which would split it.", "The remaining notes are on the crystal's structure and ground state.", "The magnetic order is undecided, since a further order might lie lower by a rougher run, and the search that included it couldn't be completed.", "The electrons with a U may settle in several states, and this is the lowest that a search found in this cell.", "The crystal comes out as a metal with its U, which suits insulators: a U favours moments, and an order of charges or orbitals that would open a gap can be missed."]}, "run_times": {"this_property": ["r²SCAN+U single point with electric field gradients, 2 runs (15 atoms, spin-polarised): 6.6 min (459 k-points) and 8.4 min (960 k-points) on 16 vCPUs (Intel Xeon).", "r²SCAN+U single point (15 atoms, 768 k-points, spin-polarised): 6.8 min on 16 vCPUs (Intel Xeon).", "Together these used 5.8 vCPU-hours."]}}